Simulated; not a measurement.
{"formula": "CsAg2VSe4", "space_group": "Ama2", "property": "electric field gradients and quadrupole couplings", "method": {"name": "r²SCAN+rVV10", "program": "dft", "known_error": "In our tests on 74 crystals, 83 quadrupole couplings of various elements lay typically 10% from the measured ones, and within 25% four times in five, though small ones can be far off."}, "notes": ["The gradients are for atoms at rest. Vzz is the tensor's principal value of largest size. A coupling is the size of eQVzz/h, for the isotope's tabulated quadrupole moment Q (Stone, IAEA, INDC(NDS)-0833, 2021). A site's number counts its element's sites in the structure's order.", "The remaining notes are on the crystal's structure and ground state.", "r²SCAN+rVV10 puts Cu's and Ag's filled d levels too high, so such a compound's gap is typically 0.6 to 1.1 eV too narrow, and can close."], "caution": "Some of these results are doubtful; see the notes after them.", "structure": {"cell": {"a": 7.899, "b": 19.527, "c": 6.031}, "sites": [["Cs", "4b", 0.25, 0.1799, 0], ["Ag", "4a", 0, 0, 0.3162], ["Ag", "4b", 0.25, 0.3867, 0.2488], ["V", "4b", 0.25, 0.3864, 0.7498], ["Se", "4b", 0.25, 0.2897, 0.5379], ["Se", "4b", 0.25, 0.4866, 0.5308], ["Se", "8c", 0.0046, 0.3768, 0.966]], "relaxed_in": "r²SCAN+rVV10", "starting_structure": "a guess, made by putting other elements into another crystal's structure, and relaxing or resizing it with learned potentials"}, "values": {"sites": {"Cs": {"Vzz_1e21_V_per_m2": -4.23, "asymmetry": 0.64, "isotope": "133Cs", "quadrupole_coupling_size_MHz": 0.351, "highest_NQR_line_MHz": 0.072}, "Ag1": {"Vzz_1e21_V_per_m2": -6.0, "asymmetry": 0.51}, "Ag2": {"Vzz_1e21_V_per_m2": -4.37, "asymmetry": 0.25}, "V": {"Vzz_1e21_V_per_m2": -1.29, "asymmetry": 0.95, "Vzz_axis": "at 45° to its shortest bond (to Se)", "isotope": "51V", "quadrupole_coupling_size_MHz": 1.63, "highest_NQR_line_MHz": 0.315}, "Se1": {"Vzz_1e21_V_per_m2": 6.65, "asymmetry": 0.87}, "Se2": {"Vzz_1e21_V_per_m2": 3.95, "asymmetry": 0.39}, "Se3": {"Vzz_1e21_V_per_m2": -4.74, "asymmetry": 0.28}}}, "ground_state": {"method": "r²SCAN+rVV10", "program": "dft", "energy_above_hull_meV_per_atom": 3, "magnetic_order": "none"}, "notes_on_the_results": {"notes": ["By Löwdin's projections, V's d orbitals hold 3.81 electrons, and dxy + dx²−y² − (dxz + dyz)/2 − dz² is −0.05, with z along the axis of Vzz. These counts move charge from anions to cations, so they compare only between sites with like neighbours, and to about 0.03 electron. A positive imbalance makes Vzz more positive, but uneven p orbitals, which aren't counted, often outweigh it.", "Where the asymmetry is near 1, Vzz's sign and axis say little."]}, "run_times": {"this_property": ["r²SCAN+rVV10 single point with electric field gradients (16 atoms, 96 k-points): 41 s on 16 vCPUs (Intel Xeon).", "r²SCAN+rVV10 single point (16 atoms, 96 k-points): 44 s on 16 vCPUs (Intel Xeon).", "Together these used 23 vCPU-minutes."]}}